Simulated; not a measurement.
{"defect": "Fe in place of Ga", "passivant": "H", "place": "3.1 Å into the Al₀.₂₅Ga₀.₇₅N from interface 1, the metal face, (0001), of Al₀.₂₅Ga₀.₇₅N under Si₃N₄", "stack": "Si₃N₄ on the polar faces of Al₀.₂₅Ga₀.₇₅N", "series": ["H beside an impurity on one Ga site of Al₀.₂₅Ga₀.₇₅N (at Ga120) in a stack of Si₃N₄ on the polar faces of Al₀.₂₅Ga₀.₇₅N, by the impurity"], "model": "The clean cell has 292 atoms and is 11.5 × 11.5 Å in the plane. It repeats 12 Å of Al₀.₂₅Ga₀.₇₅N and 11 Å of amorphous Si₃N₄, with no vacuum. In the plane the Al₀.₂₅Ga₀.₇₅N has r²SCAN's lattice constant of GaN (a = 3.184 Å). About a quarter of each plane's cations are Al, at random, but its band edges are an ordered alloy's. The film is one small network of about 3.0 g/cm³, which stands in for the glass. 10% of its atoms are H, which its band edges and permittivity leave out. Interface 1 has ten Ga–N and three Al–N bonds to the film. Interface 2 has seven N–Si bonds to the film, with three threefold N atoms left unbonded to it. Both faces' bonding was chosen by counting electrons, to fill every bond and to offset the crystal's polarisation. In r²SCAN the highest filled level, which lies mostly on N in the film, is 0.5 eV over the channel's valence edge. The cell has one twofold N atom, five fourfold N atoms and one fivefold Si atom. The cell has the bonds of a model of Si₃N₄ on the polar faces of GaN. That is one of 48 networks that were annealed by switching bonds under a model of springs, with 21 H atoms on chosen sorts of site. The learned potential PET-MAD relaxed the lowest, and r²SCAN chose among eight for a low energy, a clean gap, a small field in the channel and a usual density. The cell was aged until 47 anneals and pushes with PET-MAD proposed nothing that r²SCAN put 0.01 eV lower. r²SCAN then relaxed its atoms and its period. A real interface has many local structures, and this is only one.", "method": "Plane-wave PAW DFT in our DFT code, with waves that fade out about a cutoff of 510 eV and end at 561, the one k-point (¼, ¼, ¼) and 0.01 eV of Gaussian smearing. The meta-GGA r²SCAN and the screened hybrid HSE06 each relaxed all the atoms, at a fixed lattice. The learned potential PET-MAD, which knows no charge, relaxed 52 starts of the bare defect and 88 with the passivant, and proposed their forms. Rough neutral single points, and then the relaxed states' orbitals, suggested which charges could be stable with the Fermi level between about 0.0 and 4.0 eV on HSE06's scale below. No charge past ±4 was tried, nor past ±2 in a cell that differs from the clean one only by an O atom or an added H. r²SCAN relaxed the likeliest forms, and any that were built by rule, with the charge +4, +3, +2, +1, 0, −1, −2, −3 or −4 when bare and +4, +3, +2, +1, 0, −1, −2, −3 or −4 with the passivant. In each charge that the bare defect or the passivated one held, it also relaxed any new form among the lowest two that another learned potential found from those forms and 32 or more distortions. For the bare and the passivated defect that search had two rounds, whose starts and forms are counted together, repeats included. The second had more and other distortions, and handed up to twice as many forms to r²SCAN. HSE06 relaxed the lowest of them, and further starts. Each charge's lowest state was then solved again with a free spin and a search for lower electronic states. A charge counts only if it stays at the defect, and its periodic images are removed by this study's own solution of Komsa and Pasquarello's model for layered dielectrics. The single points are only of the charges that HSE06 holds. So small a cell can't show a shallow level. A layer's band edges are calculated apart, in the same functional on a k-mesh, and lined up by the potential at its inner atoms. They are the bulk material's, and lack a thin layer's confinement, though a monolayer's are those of the lone sheet. A crystal's have r²SCAN's shift from spin–orbit coupling, which nothing else has, and a glass's lie in the tails of its bands. No energy has vibrations or temperature.", "known_errors": "Against 10 measured activation energies of H₂'s reaction with dangling bonds and of the H's loss, with zero-point terms, HSE06 was 0.35 eV off on average (16% of their size). That missed our marks, but beat predicting no change between like cases. The others' mean misses were: HISS 0.36 eV (17%), r²SCAN 0.39 eV (18%). At the Si and Ge of a channel, its barriers counted from H₂ in the gas were on average 0.33 eV too low (21%), and its energies to free an H atom 0.48 eV too high (18%). Some of the measured barriers count from H₂ dissolved in the oxide, which could move that first error by 0.1 eV (6%) either way. Those are all in Si, SiGe, SiC or SiO₂, and no other material's, passivant's or step's energy was checked. r²SCAN's anharmonic X–H stretches were on average 2.6% from 12 measured ones, some of them on free surfaces. That failed our check, as it did no better between like cases than predicting no change. Against 10 measured levels of dangling bonds at Si and SiC under SiO₂, HSE06 was 0.58 eV off on average (28% of the gap). That failed our check, as it did no better between like cases than predicting no change. On Si its +1/0 levels were on average 0.31 eV too low (28%), and its 0/−1 levels 0.13 eV too high (12%). On SiC those of a C adatom over a second-layer C, which may not be the measured centre, were 2.01 eV too high (62%). On the hollow site, which was tried afterwards, its +1/0 level was 0.43 eV too low (13%), and its 0/−1 level 0.92 eV too high (28%). Against 46 measured levels of main-group defects in bulk crystals, placed in the middle of such stacks' channels, HSE06 gave a value for 43, and was 0.13 eV off on average (7% of the gap). That missed our marks, but beat predicting no change between like cases. Against 24 measured levels of transition metals placed likewise, HSE06 was 0.18 eV off on average (13% of the gap). That passed our check. Against 9 measured levels in insulators, which are less surely assigned, HSE06 gave a value for 7, and was 0.54 eV off on average (8% of the insulator's calculated gap), mostly too low. That missed our marks, but beat predicting no change between like cases. Against 36 measured valence offsets at insulators, HSE06 was 0.73 eV off on average (36% of their size), mostly too low. That missed our marks, but beat predicting no change between like cases. HSE06's isotropic hyperfine couplings were a median of 22% from 9 measured ones. That missed our marks, but beat predicting no change between like cases. This stack's HSE06 barrier for holes from Al₀.₂₅Ga₀.₇₅N into amorphous Si₃N₄, at its (0001) face, is 0.83 eV (19% of the latter layer's calculated gap) under one laboratory's measurement. This stack's HSE06 barrier for electrons from Al₀.₂₅Ga₀.₇₅N into amorphous Si₃N₄, at its (0001) face, is 0.70 eV (94%) over one laboratory's measurement. At the nitride's K centre (a dangling bond on Si with three N behind it), HSE06 had the neutral's spin on that Si, as measured, at 6 of 6 sites, and the measured negative U at 2 of 6 sites (with no value at 1). The mean of its two levels was 1.22 eV too low (27% of the gap). This is no independent check. A 4×4 k-mesh moved r²SCAN's formation energies of seven defects by up to 0.03 eV (about 1%) in a stack on Si that is 12 Å wide, and a Si vacancy's by 0.18 eV (about 5%) in one of 11 Å. The search for forms had one round unless the method says two, and it can miss a lower one, above all in a glass. After one round, a harder search put some charge over 0.1 eV lower in r²SCAN in 18 of 70 random defects, by 0.55 eV on average (19% of those formation energies) and up to 1.3. After two, a third round did so in 8 of 50 others, by 0.47 eV on average (23% of those formation energies) and up to 1.0. A state with fewer than two unpaired electrons had our DFT code's light search for lower electronic states, and its standard one lowered none of 180 such states. In 139 defects, VASP's r²SCAN levels on the same structures differed by 0.02 eV on average (0.8% of the first layer's HSE06 gap). In 73 cases drawn at random, a wider search from another seed found a passivated form over 0.1 eV lower in r²SCAN for 21, by up to 3.44 eV (74% of its binding energy). In 69 cases, VASP's r²SCAN binding energy on the same structures differed by 0.03 eV on average (0.5%).", "notes": ["In HSE06's charge +1, 0 and −1 the passivant isn't bonded to Fe293, as it is in the rest. A level between the two sorts moves the passivant, which may have a barrier.", "The lone interstitial: In HSE06's charge +1 it brings the new bonds N5–Al50 and N65–H293. In HSE06's charge −1 it brings the new bonds Al50–H293, Al51–H293 and Al56–H293.", "In HSE06 the valence band of amorphous Si₃N₄ reaches into the gap of Al₀.₂₅Ga₀.₇₅N, to 0.78 eV, so a level or a Fermi level under that lies in that band.", "With the passivant: In charge +1 the atoms ended in different forms in HSE06 and r²SCAN, so part of their difference is one of structure.", "With the passivant: In charge +1 it lies 1.5 Å into the Al₀.₂₅Ga₀.₇₅N from interface 1, the metal face, (0001), of Al₀.₂₅Ga₀.₇₅N under Si₃N₄.", "With the passivant: In charge 0 it lies 1.5 Å into the Al₀.₂₅Ga₀.₇₅N from interface 1, the metal face, (0001), of Al₀.₂₅Ga₀.₇₅N under Si₃N₄.", "With the passivant: In charge −1 it lies 1.3 Å into the Al₀.₂₅Ga₀.₇₅N from interface 1, the metal face, (0001), of Al₀.₂₅Ga₀.₇₅N under Si₃N₄.", "With the passivant: At a level outside the gap of Al₀.₂₅Ga₀.₇₅N, one of the two charges would in time give its carrier to those bands. It stays at the defect here, since this thin cell's gap is wider or its own atoms hold it.", "With the passivant: In r²SCAN charge −2 has another spin than in HSE06."], "conventions": "Edges, levels and orbitals count from each functional's own valence edge of Al₀.₂₅Ga₀.₇₅N, where that layer comes nearest to the bare defect, though a lone interstitial inside that layer counts from the edge at its own place. A built-in field makes that edge vary with depth, which moves any energy that changes the charge. A binding energy is what it takes to remove the passivant, and a reaction energy is negative where passivation gives energy off. An energy at an edge or at mid-gap has the Fermi level there in Al₀.₂₅Ga₀.₇₅N, and each defect in its lowest held charge. Atoms keep their numbers in the clean stack, added ones follow those, and z runs across the layers. Each near atom is at its periodic image nearest the defect, so a bond may cross the cell's edge. An IAO charge is an atom's charge in our DFT code's intrinsic atomic orbitals.", "band_edges_eV": {"HSE06": {"Al₀.₂₅Ga₀.₇₅N": {"valence": 0.0, "conduction": 3.72}, "amorphous Si₃N₄": {"valence": 0.78, "conduction": 5.23}}, "HISS": {"Al₀.₂₅Ga₀.₇₅N": {"valence": 0.0, "conduction": 4.6}, "amorphous Si₃N₄": {"valence": 0.71, "conduction": 5.98}}, "TASK": {"Al₀.₂₅Ga₀.₇₅N": {"valence": 0.0, "conduction": 3.68}, "amorphous Si₃N₄": {"valence": 0.88, "conduction": 5.39}}, "r²SCAN": {"Al₀.₂₅Ga₀.₇₅N": {"valence": 0.0, "conduction": 2.9}, "amorphous Si₃N₄": {"valence": 0.84, "conduction": 4.39}}, "G₀W₀ from HSE06, in the bulk crystal, on HSE06's scale, with no like correction to the defect's levels": {"known_error": "G₀W₀'s edges aren't shown to be better than the hybrids'. It has no vertex terms or vibrations, its gap of Si is 1.41 eV, or 26% over the 1.12 measured at room temperature, and a start from r²SCAN made seven crystals' gaps 6 to 15% narrower.", "Al₀.₂₅Ga₀.₇₅N": {"valence": -0.83, "conduction": 3.66}}}, "binding_energy_eV": {"against a free H atom": {"with both in charge 0": {"HSE06": 2.44, "HISS": 2.81, "r²SCAN": 2.2}, "with both in charge −1": {"HSE06": 1.02, "HISS": 0.9, "r²SCAN": 1.3}, "at the valence edge": {"HSE06": 3.81, "HISS": 4.27, "r²SCAN": 3.28}, "at mid-gap": {"HSE06": 2.44, "HISS": 2.81, "r²SCAN": 2.2}, "at the conduction edge": {"HSE06": 1.36, "HISS": 0.95, "r²SCAN": 1.7}}, "against interstitial H, as found at one place 5.8 Å into the Al₀.₂₅Ga₀.₇₅N": {"at the valence edge, where HSE06 gives that the charge +1": {"HSE06": -0.22, "r²SCAN": -0.16}, "at mid-gap, where HSE06 gives that the charge +1": {"HSE06": 0.27, "r²SCAN": 0.21}, "at the conduction edge, where HSE06 gives that the charge −1": {"HSE06": 0.13, "r²SCAN": 0.65}}}, "reaction_energy_at_mid-gap_eV": {"exchanging atoms with H₂ molecules": {"HSE06": -0.17, "HISS": -0.55, "r²SCAN": 0.14}}, "effect on the gap of Al₀.₂₅Ga₀.₇₅N": {"bare, it has a deep level in the gap; with the passivant, it has a deep level in the gap": ["HSE06", "HISS", "TASK", "r²SCAN"]}, "lowest_held_charges_as_the_Fermi_level_rises_through_that_gap": {"bare": {"HSE06": ["0", "−1"], "HISS": ["0", "−1"], "TASK": ["0", "−1"], "r²SCAN": ["0", "−1"]}, "passivated": {"HSE06": ["+1", "0"], "HISS": ["+1", "0"], "TASK": ["+1", "0"], "r²SCAN": ["+1", "0"]}}, "charge_transition_levels_eV": {"bare": {"0/−1": {"HSE06": 2.65, "HISS": 2.74, "TASK": 2.92, "r²SCAN": 2.41}}, "passivated": {"+1/0": {"HSE06": 1.37, "HISS": 1.46, "TASK": 1.69, "r²SCAN": 1.08}, "0/−1": {"HSE06": 4.06, "HISS": 4.66, "TASK": 3.72, "r²SCAN": 3.31}, "−1/−2": {"HSE06": 4.35, "HISS": 4.85, "TASK": 3.81, "r²SCAN": 3.62}}}, "agreement_of_the_functionals": {"spread_of_the_binding_energy_at_mid-gap": "0.61 eV, or 25% of HSE06's binding energy", "all_give_the_reaction_with_the_elements_one_sign": false}, "bare_at_mid-gap_in_HSE06": [{"charge": "0", "net_spin_moment_mu_B": 5, "atoms": [{"atom": "Fe293", "bonds_angstrom": {"N105": 1.964, "N97": 1.97, "N104": 1.99, "N135": 2.035}, "bond_angles_degrees": [105.8, 108.1, 109.6, 109.7, 109.7, 113.8], "iao_charge": 1.65}], "new_bonds_angstrom": {"N97–Fe293": 1.97, "N104–Fe293": 1.99, "N105–Fe293": 1.96, "N135–Fe293": 2.04}, "largest_move_of_a_host_atom_angstrom": {"within 5 Å": 0.03, "beyond": 0.01}, "hirshfeld_spins": {"Fe293": 4.07}, "hyperfine_couplings_MHz": [{"atom": "Fe293", "isotope": "Fe-57", "isotropic": -20.0, "principal_values": [-20.3, -20.0, -19.8]}, {"atom": "Ga150", "isotope": "Ga-69", "isotropic": 9.6, "principal_values": [8.2, 9.5, 10.9]}, {"atom": "N105", "isotope": "N-14", "isotropic": 5.2, "principal_values": [4.1, 4.2, 7.3]}, {"atom": "N104", "isotope": "N-14", "isotropic": 5.3, "principal_values": [4.3, 4.4, 7.1]}], "localised_orbitals": [{"eV": 3.52, "spin": "down", "filling": 0.0, "share_on_the_near_atoms": 0.96, "largest_shares": {"Fe293": 0.79}}, {"eV": 3.59, "spin": "down", "filling": 0.0, "share_on_the_near_atoms": 0.95, "largest_shares": {"Fe293": 0.79}}, {"eV": 3.72, "spin": "down", "filling": 0.0, "share_on_the_near_atoms": 0.91, "largest_shares": {"Fe293": 0.66}}], "included_correction_for_periodic_images_eV": 0.0}], "passivated_in_HSE06": [{"charge": "+1", "net_spin_moment_mu_B": 5, "atoms": [{"atom": "Fe293", "bonds_angstrom": {"N105": 1.926, "N97": 1.932, "N104": 1.937}, "bond_angles_degrees": [108.8, 110.9, 110.9], "iao_charge": 1.65}, {"atom": "H294", "bonds_angstrom": {"N135": 1.046}, "iao_charge": 0.33}], "new_bonds_angstrom": {"N97–Fe293": 1.93, "N104–Fe293": 1.94, "N105–Fe293": 1.93, "N135–H294": 1.05}, "largest_move_of_a_host_atom_angstrom": {"within 5 Å": 0.39, "beyond": 0.03}, "hirshfeld_spins": {"Fe293": 4.07}, "hyperfine_couplings_MHz": [{"atom": "Fe293", "isotope": "Fe-57", "isotropic": -13.1, "principal_values": [-14.2, -12.7, -12.5]}, {"atom": "Ga118", "isotope": "Ga-69", "isotropic": 8.6, "principal_values": [6.9, 7.7, 11.2]}, {"atom": "H294", "isotope": "H-1", "isotropic": 4.7, "principal_values": [2.6, 2.9, 8.6]}, {"atom": "N105", "isotope": "N-14", "isotropic": 4.9, "principal_values": [3.9, 3.9, 7.0]}], "localised_orbitals": [{"eV": 2.44, "spin": "down", "filling": 0.0, "share_on_the_near_atoms": 0.92, "largest_shares": {"Fe293": 0.77}}, {"eV": 2.53, "spin": "down", "filling": 0.0, "share_on_the_near_atoms": 0.94, "largest_shares": {"Fe293": 0.79}}, {"eV": 2.6, "spin": "down", "filling": 0.0, "share_on_the_near_atoms": 0.95, "largest_shares": {"Fe293": 0.81}}], "included_correction_for_periodic_images_eV": 0.12}, {"charge": "0", "net_spin_moment_mu_B": 4, "atoms": [{"atom": "Fe293", "bonds_angstrom": {"N104": 1.952, "N105": 1.954, "N97": 1.959}, "bond_angles_degrees": [115.4, 117.2, 118.4], "iao_charge": 1.27}, {"atom": "H294", "bonds_angstrom": {"N135": 1.03}, "iao_charge": 0.32}], "new_bonds_angstrom": {"N97–Fe293": 1.96, "N104–Fe293": 1.95, "N105–Fe293": 1.95, "N135–H294": 1.03}, "largest_move_of_a_host_atom_angstrom": {"within 5 Å": 0.75, "beyond": 0.04}, "hirshfeld_spins": {"Fe293": 3.55}, "hyperfine_couplings_MHz": [{"atom": "Fe293", "isotope": "Fe-57", "isotropic": -24.0, "principal_values": [-34.3, -19.1, -18.7]}, {"atom": "Ga114", "isotope": "Ga-69", "isotropic": 16.4, "principal_values": [14.9, 15.7, 18.5]}, {"atom": "Al106", "isotope": "Al-27", "isotropic": 4.9, "principal_values": [4.0, 4.5, 6.3]}, {"atom": "N105", "isotope": "N-14", "isotropic": 2.2, "principal_values": [1.5, 1.8, 3.4]}], "localised_orbitals": [{"eV": 0.87, "spin": "down", "filling": 1.0, "share_on_the_near_atoms": 0.93, "largest_shares": {"Fe293": 0.78}}, {"eV": 5.06, "spin": "down", "filling": 0.0, "share_on_the_near_atoms": 0.35, "largest_shares": {"Fe293": 0.27, "Si201": 0.06, "Si221": 0.04}}, {"eV": 5.11, "spin": "down", "filling": 0.0, "share_on_the_near_atoms": 0.68, "largest_shares": {"Fe293": 0.53}}, {"eV": 5.17, "spin": "down", "filling": 0.0, "share_on_the_near_atoms": 0.74, "largest_shares": {"Fe293": 0.61}}], "included_correction_for_periodic_images_eV": 0.0, "near_atoms_angstrom": {"N135": [0.04, 0.21, 1.08], "Ga149": [-0.42, -1.73, 0.73], "H294": [-0.04, -0.04, 2.08], "Fe293": [0.04, 0.04, -2.08], "Ga150": [-1.43, 1.5, 0.97], "Ga142": [1.99, 0.57, 1.07], "N105": [-1.36, 1.35, -2.41], "N104": [-0.44, -1.82, -2.46], "N97": [1.89, 0.6, -2.38], "N253": [-0.54, -1.88, 2.64], "N240": [2.6, 0.24, 2.99], "H156": [-1.22, 1.41, 3.52], "N155": [-1.96, 1.9, 2.97], "Ga90": [-1.32, 1.32, -4.36], "Ga82": [1.81, 0.54, -4.35], "Ga89": [-0.41, -1.77, -4.39], "N242": [0.17, 1.04, 4.65], "Si229": [1.89, 1.0, 4.27], "N75": [0.01, 0.04, -5.02]}}, {"charge": "−1", "net_spin_moment_mu_B": 3, "atoms": [{"atom": "Fe293", "bonds_angstrom": {"N104": 1.927, "N97": 2.063, "N105": 2.066, "Ga149": 2.875}, "bond_angles_degrees": [77.0, 106.1, 115.5, 117.9, 119.2, 119.7], "iao_charge": 1.05}, {"atom": "H294", "bonds_angstrom": {"N135": 1.025}, "iao_charge": 0.31}], "new_bonds_angstrom": {"N97–Fe293": 2.06, "N104–Fe293": 1.93, "N105–Fe293": 2.07, "N135–H294": 1.02, "Ga149–Fe293": 2.87}, "largest_move_of_a_host_atom_angstrom": {"within 5 Å": 0.93, "beyond": 0.09}, "hirshfeld_spins": {"Fe293": 3.18}, "hyperfine_couplings_MHz": [{"atom": "Ga149", "isotope": "Ga-69", "isotropic": -267.4, "principal_values": [-292.7, -254.8, -254.8]}, {"atom": "Fe293", "isotope": "Fe-57", "isotropic": -35.4, "principal_values": [-47.2, -37.2, -21.9]}, {"atom": "N135", "isotope": "N-14", "isotropic": -18.7, "principal_values": [-21.2, -17.7, -17.2]}, {"atom": "N123", "isotope": "N-14", "isotropic": -8.8, "principal_values": [-9.7, -8.3, -8.2]}], "localised_orbitals": [{"eV": 0.98, "spin": "up", "filling": 1.0, "share_on_the_near_atoms": 0.79, "largest_shares": {"Fe293": 0.39, "N104": 0.18, "N97": 0.15}}, {"eV": 1.18, "spin": "up", "filling": 1.0, "share_on_the_near_atoms": 0.78, "largest_shares": {"Fe293": 0.36, "N105": 0.21, "N97": 0.11, "N104": 0.08}}, {"eV": 2.32, "spin": "down", "filling": 1.0, "share_on_the_near_atoms": 0.94, "largest_shares": {"Fe293": 0.85}}, {"eV": 3.08, "spin": "down", "filling": 1.0, "share_on_the_near_atoms": 0.79, "largest_shares": {"Fe293": 0.41, "Ga149": 0.18, "N135": 0.1}}], "included_correction_for_periodic_images_eV": 0.09}, {"charge": "−2", "net_spin_moment_mu_B": 4, "atoms": [{"atom": "Fe293", "bonds_angstrom": {"H294": 1.515, "N97": 2.056, "N105": 2.074, "N104": 2.19, "N135": 2.196}, "iao_charge": 1.23}, {"atom": "H294", "bonds_angstrom": {"Fe293": 1.515, "Al106": 1.84}, "bond_angles_degrees": [111.7], "iao_charge": -0.31}], "new_bonds_angstrom": {"N97–Fe293": 2.06, "N104–Fe293": 2.19, "N105–Fe293": 2.07, "Al106–H294": 1.84, "N135–Fe293": 2.2, "Fe293–H294": 1.52}, "largest_move_of_a_host_atom_angstrom": {"within 5 Å": 0.25, "beyond": 0.28}, "hirshfeld_spins": {"Fe293": 3.43}, "hyperfine_couplings_MHz": [{"atom": "H294", "isotope": "H-1", "isotropic": -0.4, "principal_values": [-20.5, -17.6, 36.9]}, {"atom": "Fe293", "isotope": "Fe-57", "isotropic": -20.4, "principal_values": [-28.6, -22.4, -10.2]}, {"atom": "N105", "isotope": "N-14", "isotropic": 7.7, "principal_values": [6.9, 7.1, 9.0]}, {"atom": "N97", "isotope": "N-14", "isotropic": 7.4, "principal_values": [6.4, 6.9, 8.8]}], "localised_orbitals": [{"eV": 1.28, "spin": "down", "filling": 1.0, "share_on_the_near_atoms": 0.77, "largest_shares": {"H294": 0.26, "N135": 0.13, "Fe293": 0.09, "N97": 0.06}}, {"eV": 1.29, "spin": "up", "filling": 1.0, "share_on_the_near_atoms": 0.79, "largest_shares": {"Fe293": 0.29, "N105": 0.23, "N97": 0.11, "N135": 0.05}}, {"eV": 2.76, "spin": "down", "filling": 1.0, "share_on_the_near_atoms": 0.97, "largest_shares": {"Fe293": 0.8}}, {"eV": 3.65, "spin": "up", "filling": 1.0, "share_on_the_near_atoms": 0.86, "largest_shares": {"Fe293": 0.27, "H294": 0.22, "N97": 0.08, "N135": 0.07}}], "included_correction_for_periodic_images_eV": 0.4}], "hydrogen's_vibrations_in_r²SCAN": {"charge": "0", "stretches_with_only_that_bond's_atoms_moving_per_cm": [{"bond": "N135–H294", "length_angstrom": 1.032, "with_H": {"harmonic": 3227, "anharmonic_fundamental": 3040}, "with_D": {"harmonic": 2358, "anharmonic_fundamental": 2258}}], "harmonic_modes_of_its_H_with_all_other_atoms_held_per_cm": [1014, 1142, 3131], "their_zero_point_energy_eV": {"H": 0.328, "D": 0.232}}, "higher_forms_with_the_passivant": {"charge +1": {"r²SCAN": [{"eV_higher": 0.22, "net_spin_moment_mu_B": 5, "new_bonds_angstrom": {"N97–Fe293": 1.97, "N104–Fe293": 1.95, "N105–Fe293": 1.94, "N135–Fe293": 2.04, "N135–H294": 1.02}, "broken_bonds_angstrom": {"N135–Ga142": 2.94}}, {"eV_higher": 0.56, "net_spin_moment_mu_B": 5, "new_bonds_angstrom": {"N97–Fe293": 2.0, "N97–H294": 1.01, "N104–Fe293": 1.99, "N105–Fe293": 1.96, "N135–Fe293": 1.99}, "broken_bonds_angstrom": {"Ga82–N97": 2.99}}, {"eV_higher": 0.56, "net_spin_moment_mu_B": 3, "new_bonds_angstrom": {"N97–Fe293": 1.85, "N104–Fe293": 1.84, "N105–Fe293": 1.86, "N135–H294": 1.03}}, {"eV_higher": 0.64, "net_spin_moment_mu_B": 5, "new_bonds_angstrom": {"N97–Fe293": 1.92, "N104–H294": 1.03, "N105–Fe293": 1.96, "N135–Fe293": 1.94, "Fe293–H294": 1.89}}, {"eV_higher": 0.72, "net_spin_moment_mu_B": 5, "new_bonds_angstrom": {"N97–H294": 1.03, "N104–Fe293": 1.99, "N105–Fe293": 1.91, "N135–Fe293": 1.95, "Fe293–H294": 1.9}}, {"eV_higher": 0.86, "net_spin_moment_mu_B": 5, "new_bonds_angstrom": {"N97–Fe293": 1.93, "N104–Fe293": 2.04, "N104–H294": 1.02, "N105–Fe293": 1.95, "Ga118–H294": 1.86, "N135–Fe293": 2.01}, "broken_bonds_angstrom": {"N104–Ga118": 2.56}}, {"eV_higher": 0.93, "net_spin_moment_mu_B": 5, "new_bonds_angstrom": {"N97–Fe293": 1.91, "N104–Fe293": 1.94, "N105–H294": 1.03, "N135–Fe293": 2.03, "Fe293–H294": 1.88}}, {"eV_higher": 1.11, "net_spin_moment_mu_B": 1, "new_bonds_angstrom": {"N97–Fe293": 1.87, "N104–Fe293": 1.86, "N105–Fe293": 1.86, "N135–H294": 1.03}}, {"eV_higher": 1.53, "net_spin_moment_mu_B": 3, "new_bonds_angstrom": {"N97–Fe293": 2.06, "N97–H294": 1.02, "N104–Fe293": 1.95, "N105–Fe293": 1.98, "N135–Fe293": 1.92}, "broken_bonds_angstrom": {"Ga82–N97": 2.9}}, {"eV_higher": 1.82, "net_spin_moment_mu_B": 1, "new_bonds_angstrom": {"N97–Fe293": 1.95, "N97–H294": 1.02, "N104–Fe293": 1.94, "N105–Fe293": 1.93, "N135–Fe293": 1.97}, "broken_bonds_angstrom": {"Ga82–N97": 2.99}}]}, "charge 0": {"HSE06": [{"eV_higher": 0.15, "net_spin_moment_mu_B": 4, "new_bonds_angstrom": {"N97–Fe293": 1.95, "N104–Fe293": 1.94, "N105–Fe293": 1.94, "N135–H294": 1.03, "Fe293–H294": 2.04}}], "r²SCAN": [{"eV_higher": 0.09, "net_spin_moment_mu_B": 4, "new_bonds_angstrom": {"N97–Fe293": 1.93, "N104–Fe293": 1.93, "N105–Fe293": 1.93, "N135–H294": 1.04, "Fe293–H294": 2.0}}, {"eV_higher": 0.19, "net_spin_moment_mu_B": 4, "new_bonds_angstrom": {"N97–Fe293": 1.94, "N104–H294": 1.03, "N105–Fe293": 1.95, "N135–Fe293": 1.96, "Fe293–H294": 1.91}}, {"eV_higher": 0.44, "net_spin_moment_mu_B": 4, "new_bonds_angstrom": {"N97–Fe293": 1.93, "N104–Fe293": 1.96, "N105–H294": 1.03, "N135–Fe293": 1.99, "Fe293–H294": 1.86}}, {"eV_higher": 0.74, "net_spin_moment_mu_B": 4, "new_bonds_angstrom": {"N97–H294": 1.04, "N104–Fe293": 2.13, "N105–Fe293": 1.92, "N135–Fe293": 1.96, "Fe293–H294": 1.81}}, {"eV_higher": 1.06, "net_spin_moment_mu_B": 2, "new_bonds_angstrom": {"N97–Fe293": 1.93, "N104–Fe293": 1.91, "N105–Fe293": 1.95, "N135–H294": 1.03}}, {"eV_higher": 1.1, "net_spin_moment_mu_B": 2, "new_bonds_angstrom": {"N97–Fe293": 1.9, "N104–Fe293": 1.96, "N105–Fe293": 1.9, "N135–H294": 1.05, "Fe293–H294": 1.97}}, {"eV_higher": 1.24, "net_spin_moment_mu_B": 2, "new_bonds_angstrom": {"N97–Fe293": 1.94, "N104–H294": 1.03, "N105–Fe293": 1.93, "N135–Fe293": 1.94, "Fe293–H294": 1.9}}, {"eV_higher": 1.45, "net_spin_moment_mu_B": 2, "new_bonds_angstrom": {"N97–H294": 1.04, "N104–Fe293": 1.93, "N105–Fe293": 1.92, "N135–Fe293": 1.96, "Fe293–H294": 1.84}}, {"eV_higher": 2.33, "net_spin_moment_mu_B": 2, "new_bonds_angstrom": {"N97–Fe293": 1.94, "N104–Fe293": 2.07, "N105–Fe293": 1.94, "N135–Fe293": 2.06, "Fe293–H294": 1.47}}, {"eV_higher": 2.73, "net_spin_moment_mu_B": 0, "new_bonds_angstrom": {"N97–Fe293": 1.91, "N104–Fe293": 2.08, "N105–Fe293": 1.91, "N135–Fe293": 1.94, "Fe293–H294": 1.46}}, {"eV_higher": 3.01, "net_spin_moment_mu_B": 0, "new_bonds_angstrom": {"N97–H294": 1.04, "N104–Fe293": 1.92, "N105–Fe293": 1.87, "N135–Fe293": 1.87, "Fe293–H294": 1.96}}]}, "charge −1": {"HSE06": [{"eV_higher": 0.11, "net_spin_moment_mu_B": 3, "new_bonds_angstrom": {"N97–Fe293": 1.89, "N104–Fe293": 2.07, "N105–Fe293": 2.05, "N135–H294": 1.05, "Fe293–H294": 1.97}}], "r²SCAN": [{"eV_higher": 0.08, "net_spin_moment_mu_B": 3, "new_bonds_angstrom": {"N97–Fe293": 1.98, "N104–H294": 1.04, "N105–Fe293": 2.1, "N135–Fe293": 1.95, "Fe293–H294": 1.88}}, {"eV_higher": 0.22, "net_spin_moment_mu_B": 3, "new_bonds_angstrom": {"N97–Fe293": 2.02, "N104–Fe293": 2.14, "N105–Fe293": 2.04, "N135–Fe293": 2.07, "Fe293–H294": 1.48}}, {"eV_higher": 0.29, "net_spin_moment_mu_B": 3, "new_bonds_angstrom": {"N97–Fe293": 1.95, "N104–Fe293": 2.18, "N105–H294": 1.05, "N135–Fe293": 1.96, "Fe293–H294": 1.81}}, {"eV_higher": 0.5, "net_spin_moment_mu_B": 5, "new_bonds_angstrom": {"N97–Fe293": 2.01, "N104–Fe293": 2.12, "N105–Fe293": 2.01, "Al106–H294": 1.78, "N135–Fe293": 2.09, "H160–Si201": 1.83, "Fe293–H294": 1.72}}, {"eV_higher": 0.6, "net_spin_moment_mu_B": 1, "new_bonds_angstrom": {"N97–Fe293": 1.98, "N104–Fe293": 2.13, "N105–Fe293": 1.99, "N135–Fe293": 2.11, "Fe293–H294": 1.47}}, {"eV_higher": 0.77, "net_spin_moment_mu_B": 1, "new_bonds_angstrom": {"N97–Fe293": 1.89, "N104–Fe293": 2.05, "N105–Fe293": 1.99, "N135–H294": 1.07, "Fe293–H294": 1.92}}, {"eV_higher": 0.83, "net_spin_moment_mu_B": 1, "new_bonds_angstrom": {"N97–Fe293": 2.06, "N104–Fe293": 1.89, "N105–Fe293": 2.03, "N135–H294": 1.03, "Ga149–Fe293": 2.86}}, {"eV_higher": 0.99, "net_spin_moment_mu_B": 1, "new_bonds_angstrom": {"N97–Fe293": 1.98, "N104–Fe293": 2.1, "N105–H294": 1.05, "N135–Fe293": 1.95, "Fe293–H294": 1.8}}, {"eV_higher": 1.04, "net_spin_moment_mu_B": 1, "new_bonds_angstrom": {"N97–H294": 1.06, "N104–Fe293": 1.94, "N105–Fe293": 2.03, "N135–Fe293": 2.04, "Fe293–H294": 1.79}}]}, "charge −2": {"r²SCAN": [{"eV_higher": 1.23, "net_spin_moment_mu_B": 0, "new_bonds_angstrom": {"N97–Fe293": 1.99, "N104–Fe293": 2.27, "N105–Fe293": 2.04, "Al106–H294": 1.78, "N135–Fe293": 2.1, "H160–Si201": 1.82, "Fe293–H294": 1.48}}, {"eV_higher": 2.28, "net_spin_moment_mu_B": 0, "new_bonds_angstrom": {"N97–Fe293": 2.05, "N104–Fe293": 2.14, "N105–H294": 1.08, "N135–Fe293": 1.84, "Fe293–H294": 1.78}}, {"eV_higher": 2.31, "net_spin_moment_mu_B": 0, "new_bonds_angstrom": {"N97–H294": 1.09, "N104–Fe293": 2.12, "N105–Fe293": 2.04, "N135–Fe293": 1.84, "Ga149–Fe293": 2.43, "Fe293–H294": 1.76}}]}}, "charges_tried_and_not_held_with_the_passivant": {"HSE06": {"+2": "the charge or a change of bonds went elsewhere in the stack", "−3": "the charge or a change of bonds went elsewhere in the stack"}, "r²SCAN": {"+4": "a hole lay in the stack's own filled states, wholly or in part", "+3": "a hole lay in the stack's own filled states, wholly or in part", "−3": "the charge or a change of bonds went elsewhere in the stack", "−4": "the charge or a change of bonds went elsewhere in the stack"}}, "run_times": ["r²SCAN relaxation in our DFT code, 25 runs (292 to 293 atoms): 58 to 549 s each on 16 vCPUs (AMD EPYC, Intel Xeon).", "search of the defect's forms with the learned potential PET-MAD, 6 runs (292 to 293 atoms): 233 to 722 s each on 16 vCPUs (AMD EPYC, Intel Xeon).", "r²SCAN single point with a search for lower states in our DFT code, 4 runs (292 to 293 atoms): 136 to 545 s each on 16 vCPUs (AMD EPYC, Intel Xeon).", "r²SCAN rough single points on the proposed forms in our DFT code, 16 runs (292 to 293 atoms): 68 to 207 s each on 16 vCPUs (AMD EPYC, AMD EPYC 9755, Intel Xeon, Intel Xeon 6975P-C).", "r²SCAN relaxation in our DFT code, 132 runs (292 to 293 atoms): 12 to 71 s each on one H100.", "relaxations with a learned potential, and not DFT, 19 runs (292 to 293 atoms): 7 to 26 s each on one shared H100.", "r²SCAN single point with a search for lower states in our DFT code, 11 runs (292 to 293 atoms): 20 to 43 s each on one H100.", "HSE06 relaxation in our DFT code (292 atoms): 342 s on 16 vCPUs (AMD EPYC).", "HSE06 single point with a search for lower states in our DFT code, 4 runs (292 to 293 atoms): 33 to 58 s each on one H200.", "HSE06 relaxation in our DFT code, 13 runs (292 to 293 atoms): 24 to 90 s each on one H100.", "HSE06 single point with a search for lower states in our DFT code, 6 runs (292 to 293 atoms): 65 to 212 s each on one H100.", "HISS single point with a search for lower states in our DFT code, 6 runs (292 to 293 atoms): 93 to 262 s each on one H100.", "HISS single point with a search for lower states in our DFT code (292 atoms): 59 s on one H200.", "TASK single point with a search for lower states in our DFT code, 6 runs (292 to 293 atoms): 23 to 39 s each on one H100.", "TASK single point with a search for lower states in our DFT code (292 atoms): 134 s on 16 vCPUs (AMD EPYC).", "r²SCAN displacements of hydrogen in our DFT code (293 atoms): 1,791 s on 16 vCPUs (AMD EPYC 9755).", "HSE06 relaxation in our DFT code, 5 runs (293 atoms): 14 to 27 s each on one H200."]}